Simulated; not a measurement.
{"film": "amorphous InGaZnO₄ of low density (4.75 g/cm³)", "defect": "two H in an oxygen vacancy", "method": "Plane-wave PAW DFT in VASP 6.6.1, with the potentials In_d, Ga_d_GW, Zn, O and H, at 450 eV, in a periodic amorphous cell of about 72 metal atoms, made self-consistent at the one k-point (¼, ¼, ¼). Each run begins with a rough one in PBEsol, which in a charged cell gives a BRMIX warning, as it starts from neutral atoms. Every run is a single point at a structure that r²SCAN relaxed in our DFT code, in a cell that a learned potential had quenched. A defect's structure is a minimum from a search about one site. It needn't be the lowest there, nor its charge the stable one. The cell has one defect for about 100 O, and a uniform background cancels any charge. Its O are matched to the perfect film's by the least movement, which also names any vacant site, and a distance from the defect is from the nearest of that site and its H. r²SCAN and LAK are meta-GGAs, and HSE06 is a screened hybrid. A shift is a core electron's binding energy, as XPS sees it, less its element's mean in the perfect cell. An initial-state shift has no hole, and is that of the depth of r²SCAN's 1s level, for the metals too. A shift with the hole comes from the cost in total energy of taking an electron from one atom's O 1s, In 3d, Ga 2p or Zn 2p shell and out of the cell, while the valence electrons relax, without spin, and the atoms and the other core electrons are held. That cost less the 1s level's depth is set against its mean over eight O, or two atoms of that metal, drawn at random from the perfect cell, and the difference is added to the initial-state shift. A defect's cell is aligned with the perfect one on the levels of the half of the atoms that lie furthest from the defect. The atoms described are any hydroxyl's O, the nearest metal to any H on metal and, where electrons are trapped, the nearby metal or pair of metals whose spheres gain most s electrons in r²SCAN. Beside an H, those must also match the metals that hold the electrons in our DFT code. If that leaves no O or no metal, the most changed one is added, which is that within 4 Å whose 1s level the defect moves most, up or down. In, Ga and Zn count as bonded to O within 2.65, 2.35 and 2.5 Å, and to H within 2.45, 2.2 and 2.25, and H to O within 1.3.", "film's_making": "The film is modelled by 8 cubic, periodic and stoichiometric cells of 168 atoms, with no surface and no hydrogen of their own. A learned potential cooled each from a melt, at 10 K/ps from 1,900 to 700 K, in a swollen box that it then released, which left it less dense, with wider voids. r²SCAN relaxed the cells to zero pressure, though a cube keeps a shear stress of about 1 GPa, and aged them: it put a vacancy (neutral, and +2) or a proton at each O, or a hydride beside each metal atom, relaxed, undid that and relaxed again, and kept any form that was over 0.04 eV lower with no O–O or metal–metal bond. A wider search can still find lower ones. A sputtered or ALD film isn't made so, and its structure may differ.", "known_errors": "An initial-state shift can have the wrong sign beside a defect: in our first 450 or so defects, r²SCAN's hole added 0.4 to 1.0 eV at a hydroxyl, and took 0.3 to 1.0 eV from a metal with trapped electrons, 0.2 ± 0.1 from a hydride's metal and 0.1 ± 0.2 from an O beside a vacancy. Beside a charged defect that was alone, with no free carriers, the shifts would be roughly 0.2 eV higher for each positive charge and lower for each negative one, which can be 100% of them, and that isn't added. The few drawn atoms leave the zero of the shifts with a hole unsure by about 0.04 eV, or 8% of a shift of 0.5 eV. In five defects' cells, a cutoff of 600 eV or four k-points moved r²SCAN's shifts by at most 0.01 eV, or 2% of their mean size. Between gases, such shifts were within about 5% of those of PySCF with all electrons, though each metal had only two or three gases. No larger cell was tried, and no second code has repeated a film.", "lab_check": "Against hydroxyls' measured O 1s shifts in eight crystalline hydroxides and oxyhydroxides, r²SCAN's were 14% (0.16 eV) off on average, mostly too small, which passes our bar of 25%. LAK's and HSE06's were 12% off. In amorphous InGaZnO₄, ZnGa₂O₄ and ZnAl₂O₄, seven separations of O 1s from a metal's line, less the same in that metal's own oxide, were 92% (0.23 eV) off in r²SCAN, which misses that bar, though the sources themselves scatter by 0.1 to 0.3 eV. The shifts of metal–metal bonds in GaSe and InSe had the right sign and were 33% too small, but are too few for a test. No shift at a vacancy or a hydride was checked.", "series": "XPS shifts: pairs of H in oxygen vacancies in amorphous InGaZnO₄ of low density (4.75 g/cm³)", "cell": {"name": "cell 6, site 102", "atoms_with_no_defect": "In24 Ga24 Zn24 O96", "side_Å": 13.84, "film's_density_g/cm³": 4.75}, "charge": "+2", "hydrogen_is": "one H on metal and a hydroxyl", "metals_about_the_vacant_site_in_the_perfect_film": "In2GaZn", "atoms_within_4_Å_of_the_defect_or_described_below,_by_their_numbers_in_this_cell,_xyz_in_Å": "the vacant site: -0.38 -0.46 -0.02; H 167: 0.00 0.00 0.00; H 168: 1.14 -3.70 0.54; O 110: 1.23 -2.81 0.91; Ga 34: 1.34 0.46 -0.78; Zn 54: -1.05 0.75 1.42; Zn 65: 2.68 -2.15 -0.41; O 149: 2.21 -3.64 -1.63; O 75: -1.82 1.68 -0.20; In 1: -0.48 -2.30 2.00; In 15: -2.29 -1.85 -1.15; O 72: 0.34 -0.41 2.59; O 120: 2.74 -0.03 0.39; O 130: 1.86 -0.85 -1.98; O 141: -1.94 -2.86 0.65; O 139: 1.45 2.10 -1.55; O 77: -0.81 -2.19 -2.59; Ga 40: -2.06 1.53 -2.00; O 154: -2.74 -0.19 -2.32; In 11: 2.39 -0.05 2.44; O 107: -2.58 0.19 2.56; O 122: -1.11 2.57 2.28; In 8: 1.11 -2.63 -3.05; O 73: -0.83 1.40 -3.42; O 78: -4.09 -1.24 0.10; In 4: -1.32 3.65 0.38; Ga 25: 3.38 -4.70 -2.54; O 91: 4.56 -1.88 -0.16", "atoms": [{"line": "O 1s of atom 110", "is": "a hydroxyl's O", "neighbours_(and_how_many_O_each_metal_has)": "Zn at 2.07 Å (5 O), In at 2.09 Å (4 O); H at 0.968 Å", "from_the_defect_Å": 0.97, "in_the_perfect_film": "Zn at 1.89 Å (4 O), In at 2.07 Å (5 O), In at 2.23 Å (5 O)", "moved_from_there_Å": 0.94, "initial-state_shift_in_r²SCAN_eV": 1.0, "of_which_the_change_from_the_perfect_film_eV": 1.58, "shift_with_the_hole_eV": {"r²SCAN": 1.9, "LAK": 2.02, "HSE06": 1.95}}, {"line": "Ga 2p of atom 34", "is": "the nearest metal to an H on metal", "neighbours": "O at 1.82, 1.85 and 1.88 Å; H at 1.62 Å; nearest metal Zn at 2.96 Å", "from_the_defect_Å": 1.62, "in_the_perfect_film": "O at 1.85, 1.85, 1.88 and 1.88 Å; nearest metal Zn at 3.20 Å", "moved_from_there_Å": 0.22, "initial-state_shift_in_r²SCAN_eV": 0.45, "of_which_the_change_from_the_perfect_film_eV": 0.39, "shift_with_the_hole_eV": {"r²SCAN": 0.19, "LAK": 0.21, "HSE06": 0.23}}], "other_atoms_within_4_Å": {"columns": "the atom (and its neighbours), its distance from the defect in Å, its initial-state shift in r²SCAN, and the change in that from the perfect film, in eV", "rows": ["Zn 54 (4 O and 1 H, was 5 O) 1.92 0.64 0.92", "Zn 65 (5 O, was 4 O) 2.38 0.02 -0.04", "O 149 (InGaZn) 2.42 0.15 -0.06", "O 75 (InGaZn) 2.48 -0.25 0.33", "In 1 (4 O, was 5 O) 2.59 0.83 0.84", "In 15 (5 O, was 6 O) 2.62 0.27 0.47", "O 72 (In2Zn2) 2.65 0.63 1.14", "O 120 (InGa2Zn, was InGa2) 2.77 0.40 0.34", "O 130 (In2GaZn) 2.85 0.20 0.24", "O 141 (In2Zn) 2.94 0.78 0.81", "O 139 (InGaZn) 2.98 0.10 0.25", "O 77 (In3) 3.12 0.15 0.23", "Ga 40 (4 O) 3.25 -0.14 0.10", "O 154 (In2Ga, was In3Ga) 3.30 -0.18 0.07", "In 11 (4 O, was 5 O) 3.41 0.30 0.74", "O 107 (InZn3) 3.46 0.19 0.42", "O 122 (In2Zn2) 3.61 0.06 0.26", "In 8 (5 O) 3.74 0.25 0.09", "O 73 (InGaZn2) 3.79 0.10 0.07", "O 78 (In2Zn2) 3.79 0.23 0.42", "In 4 (5 O) 3.90 -0.11 0.16", "Ga 25 (4 O) 3.94 -0.18 -0.08", "O 91 (InGaZn) 3.94 -0.22 -0.15"]}, "initial-state_shifts_in_r²SCAN_of_the_cell's_94_O_other_than_a_hydroxyl's": {"mean_change_from_the_perfect_film_of_the_14_within_4_Å_eV": 0.31, "greatest_eV": {"here": 0.98, "at_the_same_sites_in_the_perfect_film": 1.05}, "number_over_+0.8_eV": {"here": 2, "at_the_same_sites_in_the_perfect_film": 2}}, "rough_addition_to_the_shifts_beside_the_defect_if_it_were_alone,_with_no_background_or_free_carriers,_as_a_point_charge_in_the_film's_calculated_static_permittivity_eV": 0.61, "mean_seconds_for_one_hole_on_16_vCPUs,_with_the_last_two_starting_from_r²SCAN's_orbitals": {"the start in PBEsol": 371, "r²SCAN": 661, "LAK": 790, "HSE06": 3133}, "run_times": ["r²SCAN ground state, with core levels and field gradients, in VASP, 2 runs (168 to 169 atoms): 812 to 1,453 s each on 16 vCPUs (AMD EPYC, Intel Xeon).", "single points with a core hole in r²SCAN, then LAK, then HSE06, in VASP, 2 runs (169 atoms): 4,898 to 5,015 s each on 16 vCPUs (AMD EPYC).", "LAK ground state, with core levels and field gradients, in VASP (169 atoms): 1,227 s on 16 vCPUs (AMD EPYC).", "HSE06 ground state, with core levels and field gradients, in VASP (169 atoms): 3,194 s on 16 vCPUs (AMD EPYC)."]}